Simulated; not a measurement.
{"formula": "CaTiSiO5", "space_group": "C2/c", "property": "the elastic constants, and the bulk, shear and Young's moduli", "method": {"name": "small strains, starting from the crystal as relaxed in optB88-vdW", "program": "VASP 6.6.1", "run_in": "optB88-vdW", "as_run": ["VASP strained the relaxed crystal, in optB88-vdW."], "by_quantity": ["bulk modulus: optB88-vdW, Hill's mean"], "in_general": "The cell is strained slightly along each independent direction, its atoms are relaxed, and the elastic constants are read from the stresses, in the ground state's own method and magnetic order. The moduli are Hill's means for a dense polycrystal at 0 K. They say how a perfect crystal gives at first, and nothing of when it yields or breaks. Our DFT code, VASP or ABINIT gives the forces and stresses, and our own scripts fit the constants to them. Outside our DFT code they also relax the atoms, and they correct VASP's stress for its cutoff."}, "notes": ["VASP strained the relaxed crystal, in optB88-vdW."], "values": {"bulk_modulus_in_GPa": 130, "shear_modulus_in_GPa": 69, "Young's_modulus_in_GPa": 176}, "structure": {"cell": {"a": 6.586, "b": 8.741, "c": 7.057, "beta": 113.75}, "sites": [["Ca", "4e", 0, 0.3296, 0.25], ["Ti", "4a", 0, 0, 0], ["Si", "4e", 0, 0.6808, 0.25], ["O", "4e", 0, 0.0708, 0.25], ["O", "8f", 0.1029, 0.2126, 0.6169], ["O", "8f", 0.1848, 0.4359, 0.9124]], "relaxed_in": "optB88-vdW", "starting_structure": "a calculated one from the Materials Project"}, "notes_on_the_results": {"notes": ["Elastic constants in GPa (atoms relaxed under strains of about 1%, x along a and y in the plane of a and b): C₁₁ = 200, C₁₂ = 77.1, C₁₃ = 62.7, C₂₂ = 310, C₂₃ = 86.4, C₃₃ = 243, C₄₄ = 49.9, C₅₅ = 100, C₆₆ = 64.0, C₁₅ = 45.1, C₂₅ = 7.7, C₃₅ = −17.0, C₄₆ = 26.7.", "A polycrystal, by Hill's mean: bulk modulus 130 GPa, shear modulus 69.1 GPa, Young's modulus 176 GPa, Poisson's ratio 0.27."]}, "run_times": {"this_calculation": ["The learned potential PET-OMat, finite-difference Hessian to precondition DFT's relaxation, 9 runs (16 atoms): 9 to 14 s each on 4 vCPUs (AMD EPYC), summing to 1.9 min.", "VASP, optB88-vdW relaxation in a fixed cell for the elastic constants, 9 runs (16 atoms, 96 k-points): from 1.9 min (2 steps) to 4.4 min (3 steps) on 32 vCPUs, summing to 27 min.", "Together these used 15 vCPU-hours."]}}